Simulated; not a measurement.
{"formula": "KHg5Cl11", "space_group": "C2/m", "property": "refractive index and optical absorption", "method": {"name": "r²SCAN+rVV10 by independent particles, moved to HSE06's gap, without excitons, local fields, phonons or spin–orbit coupling", "program": "dft", "known_error": "In our tests on 54 crystals with direct gaps over 1.2 eV, it missed the refractive index measured below the gap by 3% on average, while Abbe numbers were about a quarter too high, and absorption near the edge was often only half the measured."}, "notes": ["Local fields would lower the index and the absorption most for light polarised perpendicular to its chains. If p, d or f levels of Hg form a band edge, spin–orbit coupling mixes them, which can brighten a weak or forbidden transition, though not one that parity forbids, and can shrink the spread between polarisations.", "The onsets share the error of HSE06's gap. In our tests on 150 semiconductors to which it gave 1 to 4 eV, HSE06 missed the measured gap by 0.3 eV on average, and was up to about 1 eV too narrow in ionic ones.", "Coordinates of k are in the reciprocal axes of the conventional cell.", "The remaining notes are on the crystal's structure and ground state.", "The gap of a halide in r²SCAN+rVV10 is typically 25 to 35% too narrow, by our tests."], "structure": {"cell": {"a": 11.513, "b": 13.869, "c": 6.423, "beta": 117.82}, "sites": [["K", "2a", 0, 0, 0], ["Hg", "2b", 0, 0.5, 0], ["Hg", "8j", 0.1854, 0.1703, 0.6872], ["Cl", "2c", 0, 0, 0.5], ["Cl", "4i", 0.3494, 0, 0.6031], ["Cl", "8j", 0.0764, 0.2216, 0.2938], ["Cl", "8j", 0.2079, 0.3771, 0.9185]], "relaxed_in": "r²SCAN+rVV10", "starting_structure": "a calculated one from the Materials Project"}, "values": {"refractive_index_at_long_wavelengths": 1.91, "electronic_permittivity": 3.65, "refractive_index_at_589_nm": 1.96, "refractive_index_at_589_nm_by_polarisation": {"at 6° from a": 1.86, "along b": 1.87, "nearly perpendicular to the ab plane": 2.14}, "birefringence_at_long_wavelengths": 0.257, "birefringence_at_589_nm": 0.279, "abbe_number": 28, "onset_of_direct_absorption_at_1_per_μm_eV": 4.3, "onset_above_band_gap_eV": 0.42, "onset_of_direct_absorption_at_10_per_μm_eV": 4.97, "direct_absorption_at_589_nm_per_μm": 0, "efficiency_of_an_ideal_solar_cell_0.5_μm_thick_by_direct_absorption_percent": 0.0}, "ground_state": {"method": "r²SCAN+rVV10", "program": "dft", "energy_above_hull_meV_per_atom": 0, "magnetic_order": "none"}, "notes_on_the_results": {"notes": ["Every transition is moved up by 0.90 eV, which makes the least direct gap 4.18 eV, as in HSE06. The band gap in HSE06 is 3.88 eV, and without phonons nothing is absorbed between the two.", "The transition across r²SCAN+rVV10's least direct gap, at a point near k = (0.13, 0, −0.05), is forbidden or nearly so: its Kane energy 2|p|²/m is under 0.01 eV. The first transition at that point whose mean Kane energy is 1 eV or more lies 0.98 eV higher.", "Some polarisation reaches 1 per μm at 4.26 eV, and at 4.68 eV all of them do, a spread of 0.42 eV. The first polarisation lies along b and the last at 44° from c, 90° apart.", "Up to 11 eV, the mean ε₂, smoothed by 0.1 eV, has peaks of 5.1 at 6.9 eV and 6.0 at 8.2 eV."]}, "run_times": {"this_property": ["HSE06 single point with band energies (17 atoms, 12 k-points, bands at 5 k-points): 35 s on 16 vCPUs (Intel Xeon).", "r²SCAN+rVV10 single point with independent-particle optics (17 atoms, 45 k-points, 175 bands, k·p interpolation between the k-points): 3.2 min on 4 vCPUs (Intel Xeon).", "r²SCAN+rVV10 single point with independent-particle optics (17 atoms, 45 k-points, 1 k-point for the optics, 36 empty bands): 18 s on 16 vCPUs (Intel Xeon).", "Together these used 27 vCPU-minutes."]}}